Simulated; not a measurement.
{"material": "amorphous Al₆₅P₂₄B₁₁ oxide", "nominal_atomic_percent": {"Al": 23.72, "B": 4.01, "O": 63.5, "P": 8.76}, "how_its_cells_were_made": "The learned potential PET-MAD-S 1.6 cooled 6 melts of about 100 atoms (starting temperature 3900 to 4400 K) at 110 to 120 K/ps, with its pressure corrected to DFT's, to 45% of their starting temperature, and then to 300 K in a few ps. VASP, in r²SCAN+rVV10 without spin, then relaxed each glass's atoms and volume at 0 K. Springs kept the hot anions from pairing. So fast a quench leaves more disorder than a real glass has, and the composition may really crystallise or unmix.", "cell": "Number 6 of 6. One cell's values scatter about the glass's.", "atoms_in_the_cell": {"Al": 24, "B": 4, "O": 62, "P": 8}, "structure": {"method": "A learned potential's quench, last relaxed in r²SCAN+rVV10 by our DFT code.", "cubic_cell_side_angstrom": 10.51, "positions_angstrom": {"Al": [[3.8, 4.7, 5.98], [8.14, 7.17, 4.44], [0.34, 8.92, 0.03], [6.96, 4.51, 5.35], [4.62, 10.4, 7.26], [1.72, 9.34, 7.74], [1.64, 3.73, 2.43], [7.82, 6.51, 8.99], [0.79, 1.07, 3.88], [0.67, 8.24, 4.88], [8.48, 10.35, 9.02], [0.29, 6.48, 7.51], [6.79, 5.41, 2.33], [7.11, 8.31, 1.42], [0.49, 5.75, 0.07], [6.03, 2.34, 6.56], [0.03, 2.45, 0.69], [6.0, 7.47, 6.45], [8.68, 1.8, 4.73], [3.09, 5.73, 9.0], [2.69, 7.87, 0.37], [2.85, 9.82, 4.83], [5.47, 7.75, 9.08], [0.82, 3.37, 5.99]], "B": [[3.19, 2.01, 5.62], [3.47, 7.04, 4.92], [6.61, 2.9, 3.13], [5.22, 1.77, 1.38]], "O": [[6.89, 7.67, 10.26], [0.16, 9.75, 1.58], [6.95, 0.4, 9.71], [6.27, 0.41, 6.47], [1.81, 9.02, 9.49], [5.4, 3.95, 5.99], [7.34, 4.84, 9.55], [0.89, 1.73, 9.82], [5.3, 8.83, 7.72], [5.5, 8.88, 1.78], [9.3, 3.36, 10.21], [8.51, 0.26, 5.54], [7.61, 2.08, 3.38], [3.85, 7.27, 9.63], [5.49, 2.48, 2.47], [5.33, 5.41, 1.43], [3.32, 4.12, 2.26], [0.96, 7.99, 6.83], [7.88, 4.35, 1.47], [9.18, 6.52, 7.96], [8.15, 9.63, 1.89], [3.09, 9.8, 6.64], [4.6, 0.67, 8.89], [9.09, 5.41, 4.25], [6.57, 4.23, 3.62], [6.97, 8.73, 5.46], [9.24, 5.87, 0.07], [7.05, 6.24, 5.49], [0.39, 5.21, 6.03], [0.78, 4.26, 1.0], [0.95, 7.35, 0.61], [4.17, 9.98, 3.61], [6.28, 2.42, 8.31], [9.25, 1.2, 0.97], [0.72, 6.69, 3.86], [3.2, 5.72, 4.72], [3.51, 4.69, 10.36], [6.35, 6.66, 8.0], [8.0, 9.45, 7.58], [9.36, 9.14, 9.8], [10.42, 2.18, 5.05], [4.3, 1.61, 6.32], [1.0, 0.44, 7.66], [2.56, 8.05, 4.66], [9.32, 1.26, 8.45], [1.05, 2.07, 2.32], [4.65, 7.43, 5.42], [2.63, 3.28, 5.85], [1.27, 5.84, 8.94], [0.53, 2.9, 7.65], [3.06, 9.19, 1.48], [1.1, 9.91, 4.44], [0.82, 4.23, 3.92], [5.6, 2.25, 0.14], [2.56, 1.24, 4.7], [7.65, 2.91, 5.83], [3.57, 5.44, 7.46], [3.12, 6.51, 1.54], [9.61, 0.59, 3.34], [4.5, 0.61, 1.39], [7.4, 7.03, 2.71], [9.46, 8.12, 4.89]], "P": [[9.39, 0.02, 1.93], [7.5, 9.94, 6.25], [0.3, 1.58, 8.4], [5.86, 1.41, 9.35], [3.83, 5.2, 1.28], [4.31, 9.75, 2.13], [0.09, 5.48, 4.44], [8.41, 4.52, 0.05]]}}, "density": {"method": "The volume that VASP's r²SCAN+rVV10 gave after the learned potential's quench.", "known_error": "It was 4% from the measured density (root mean square) in 45 oxide glasses and dense films.", "g_per_cm3": 2.76}, "thermal_conductivity": {"method": "Calculated by the harmonic theory of Allen and Feldman, in r²SCAN+rVV10 without spin, by our plane-wave PAW DFT code. That relaxed the cell's atoms again at its volume, to 0.003 eV/Å, and found its force constants by perturbation theory, at 500 eV and Γ. They were interpolated to 4×4×4 wavevectors, with the long-ranged forces of the Born charges. A mode's diffusivity sums its couplings to the others by the heat flux, and we gave that sum's delta function a Gaussian's standard deviation of 1.6 meV, which is four spacings of the lower half of the modes. The modes have Bose–Einstein statistics, and the structure is frozen at every temperature. Anharmonicity, the long free paths of sound waves, any electrons' heat and a film's interfaces are left out.", "known_error": "It usually reads low, and it failed its check on films. For about 55 bulk oxide glasses at room temperature, it gave a median 0.8 of the measured value, and 0.65 to 1.1 for eight in ten. About a quarter of those were measured as diffusivities, which we multiplied by our own heat capacities. For 19 oxide and nitride films the median was 0.8 too, but that range was 0.5 to 1.6, and it predicted the changes between one laboratory's films no better than assuming none. In–Zn and In–Ga–Zn oxides read 0.45 to 0.75, and no oxide of Hf or Zr could be checked. Other temperatures are nearly unchecked, and the cold values can be much lower still, as Si₃N₄'s was at 100 K.", "at_300_k_w_per_m_k": 1.01, "along_x_y_and_z_at_300_k_w_per_m_k": [1.01, 1.07, 0.942], "by_temperature_w_per_m_k": {"100 K": 0.452, "150 K": 0.659, "200 K": 0.811, "250 K": 0.923, "300 K": 1.01, "400 K": 1.11, "500 K": 1.18, "600 K": 1.22}}, "dielectric_response": {"method": "Perturbation theory in r²SCAN+rVV10 by our DFT code, on a shifted 2×2×2 mesh, with the ions' part from the harmonic modes at Γ. One soft mode can dominate that part in a cell.", "known_error": "These weren't themselves checked against measurements. In 356 oxide cells both constants were a median 2% above those of a method in VASP, whose static constant erred by about 25% against measured oxides. That one was 1.6 to 1.8 times too high for five of nine films with much La or Zr, and only 0.4 to 0.6 of the four highest measured constants, those of Nb₂O₅, SrTa₂O₆, LaLuO₃ and a bismuth borate.", "electronic_dielectric_constant": 2.52, "static_dielectric_constant": 6.38, "mean_born_charges_e": {"Al": 2.78, "B": 2.24, "O": -1.67, "P": 3.49}}, "run_times": ["r²SCAN+rVV10 relaxation, perturbation theory with a field and Allen–Feldman sums in our DFT code (98 atoms): 332 s on 16 vCPUs (AMD EPYC)."]}